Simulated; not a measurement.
{"formula": "Fe2CoGe", "space_group": "F-43m", "property": "phonon spectrum", "method": {"name": "harmonic phonons by finite displacements in r²SCAN", "program": "The DFT code for the forces and phonopy 4.13 for the interpolation, with our own scripts for the force constants and sums", "known_error": "In our tests on crystals that r²SCAN makes magnetic metals, the highest optical frequency at Γ, without any longitudinal shift, was typically 4% from the measured one and at worst 19% (12 crystals), but it gave a stable ferromagnet (hcp Co) a large imaginary mode in two programs."}, "notes": ["Those differ slightly, which adds to the error of any difference between the runs, and can by itself fail a check.", "The force constants are from frozen waves at 6 distinct wavevectors, on a superlattice that is at least 11 Å across.", "The electrons are smeared by 0.15 eV, which weakens any anomaly that comes from the Fermi surface.", "The sums over the modes are given whether or not the crystal survives to each temperature, and leave out anharmonicity, thermal expansion, the electrons' part and the spins' part.", "The k-points can move a metal's low modes far: in our tests a denser mesh raised one by half in one metal, and made a large imaginary one real in another.", "An instability that the Fermi surface causes between the calculated wavevectors could be missed, as could a weak one to a uniform strain.", "The Debye temperature is that of a Debye spectrum with the same mean frequency, and can lie far from the usual one, which rests on the sound waves.", "The dispersion's lines are in the reciprocal axes of the conventional cell, and run from Γ up to the wave that doubles the primitive cell. A point with * is interpolated, which is least sure for the lowest branches, and can make a real mode imaginary.", "The remaining notes are on the crystal's structure and ground state.", "r²SCAN puts the magnetic metals Cr, Fe and Co too low in energy beside many of their compounds, so one that has been made can seem unstable, most of all where that element is among its competing phases.", "r²SCAN can give a metal moments that are too large, or that the real one lacks, and can choose the wrong order."], "structure": {"cell": {"a": 5.692}, "sites": [["Fe", "4a", 0, 0, 0], ["Fe", "4c", 0.25, 0.25, 0.25], ["Co", "4b", 0.5, 0.5, 0.5], ["Ge", "4d", 0.75, 0.75, 0.75]], "relaxed_in": "r²SCAN", "starting_structure": "a calculated one from the Materials Cloud three-dimensional crystals database, as copied in the data set Massive Atomic Diversity"}, "values": {"has_imaginary_modes": false, "highest_frequency_cm-1": 302, "optical_frequencies_at_gamma_cm-1": [218, 218, 218, 238, 238, 238, 273, 273, 273], "frequencies_at_zone_boundary_cm-1": {"X": [123, 123, 164, 195, 195, 210, 210, 212, 254, 266, 302, 302], "L": [131, 131, 139, 139, 164, 205, 248, 255, 255, 267, 275, 275]}, "dispersion_cm-1": {"(ζ, 0, 0)": {"ζ = 0": [0, 0, 0, 218, 218, 218, 238, 238, 238, 273, 273, 273], "ζ = 1/4*": [58, 58, 72, 193, 193, 213, 233, 253, 253, 275, 275, 276], "ζ = 1/2": [110, 110, 139, 162, 162, 201, 223, 253, 253, 282, 288, 288], "ζ = 3/4*": [132, 132, 162, 162, 167, 211, 224, 234, 234, 280, 298, 298], "ζ = 1": [123, 123, 164, 195, 195, 210, 210, 212, 254, 266, 302, 302]}, "(ζ, ζ, 0)": {"ζ = 0": [0, 0, 0, 218, 218, 218, 238, 238, 238, 273, 273, 273], "ζ = 1/4*": [45, 79, 119, 178, 180, 214, 234, 252, 256, 276, 276, 279], "ζ = 1/2": [84, 131, 146, 162, 205, 219, 221, 227, 239, 284, 285, 285], "ζ = 3/4*": [115, 138, 153, 189, 197, 198, 210, 213, 270, 276, 290, 297], "ζ = 1": [123, 123, 164, 195, 195, 210, 210, 212, 254, 266, 302, 302]}, "(ζ, ζ, ζ)": {"ζ = 0": [0, 0, 0, 218, 218, 218, 238, 238, 238, 273, 273, 273], "ζ = 1/8*": [37, 37, 77, 193, 208, 208, 244, 244, 251, 274, 274, 275], "ζ = 1/4*": [71, 71, 147, 168, 188, 188, 246, 251, 251, 275, 275, 281], "ζ = 3/8*": [103, 103, 156, 164, 164, 212, 225, 254, 254, 275, 275, 279], "ζ = 1/2": [131, 131, 139, 139, 164, 205, 248, 255, 255, 267, 275, 275]}}, "density_of_states": {"bin_width_cm-1": 20, "percent_of_modes": [0, 0, 1, 1, 2, 4, 9, 10, 6, 9, 11, 11, 10, 8, 18, 0]}, "mean_frequency_cm-1": 208, "mean_frequency_by_element_cm-1": {"Fe": 224, "Co": 203, "Ge": 181}, "debye_temperature_of_the_mean_frequency_K": 399, "widest_gap_cm-1": 0, "zero_point_energy_meV_per_atom": 38.7, "vibrational_free_energy_meV_per_atom": {"50 K": 39, "100 K": 37, "200 K": 23, "298 K": 0, "600 K": -115, "1000 K": -325}, "vibrational_entropy_J_per_K_mol_atoms": {"50 K": 1.3, "100 K": 6.8, "200 K": 18.6, "298 K": 27.3, "600 K": 43.9, "1000 K": 56.5}, "isochoric_heat_capacity_J_per_K_mol_atoms": {"50 K": 3.8, "100 K": 12.7, "200 K": 20.6, "298 K": 22.8, "600 K": 24.4, "1000 K": 24.7}, "isochoric_specific_heat_at_298_K_J_per_g_K": 0.375, "mean_on_site_force_constant_N_per_m": {"Fe": 177, "Co": 155, "Ge": 156}, "rms_displacement_along_one_axis_at_298_K_Å": {"Fe": 0.066, "Co": 0.069, "Ge": 0.07}, "rms_displacement_along_one_axis_at_0_K_Å": {"Fe": 0.039, "Co": 0.04, "Ge": 0.038}}, "ground_state": {"method": "r²SCAN", "program": "dft", "energy_above_hull_meV_per_atom": 47, "magnetic_order": "ferromagnetic"}, "notes_on_the_results": {"notes": ["The zone's boundary is listed only where a wave doubles the cell. The softest mode there has 54% of its kinetic energy on Ge, 26% on Fe and 20% on Co, and moves the atoms mostly across the wavevector. Ge moves furthest.", "The spectrum has no gap wider than 6 cm⁻¹.", "The forces are those of its calculated ferromagnetic order at 0 K."]}, "run_times": {"this_property": ["r²SCAN single point (4 atoms, 3,456 k-points, spin-polarised): 22 s on 4 vCPUs (AMD EPYC).", "r²SCAN single point, 10 runs (spin-polarised): from 48 s (4 atoms, 3,456 k-points) to 2.1 min (8 atoms, 1,728 k-points) on 16 vCPUs (AMD EPYC), summing to 14 min.", "r²SCAN single point, 8 runs (16 atoms, 864 k-points, spin-polarised): 6.1 to 11 min each on 16 vCPUs (AMD EPYC), summing to 76 min.", "phonopy, phonon spectrum and thermal properties from given force constants (4 atoms): 2 s on 4 vCPUs (Intel Xeon).", "phonopy, phonon density of states from given force constants (4 atoms): 2 s on 4 vCPUs (Intel Xeon).", "phonopy, phonon dispersion from given force constants (4 atoms): 2 s on 4 vCPUs (Intel Xeon).", "Together these used 24 vCPU-hours."]}}